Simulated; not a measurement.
{"formula": "CsTl2SbO4", "space_group": "Pmn2_1", "property": "relaxed structure and formation energy", "method": {"name": "r²SCAN+rVV10", "program": "our DFT code"}, "notes": ["The values with spin–orbit coupling rest on a further run, with no atom moved. All the others leave it out. In our tests on six compounds, our DFT code and VASP differed by 0.01 eV per atom on average in the coupling's effect on the formation energy.", "The hull is built from a list of measured and predicted phases of these elements, in the same method. Most of those were relaxed by a learned potential and then loosely by DFT, which in a few left the potential's cell as it was.", "Without spin–orbit coupling, which lowers free atoms of Tl, Pb, Bi and Po, the cohesive energy is too high.", "A label such as O1 counts that element's sites, in the structure's order.", "The formation energy is relative to bcc Cs, hcp Tl, rhombohedral Sb and O₂ molecules.", "Our list of phases has no other structure of this formula, so none was compared.", "The gap in r²SCAN+rVV10 is typically 20 to 30% too narrow, by our tests."], "values": {"formation_energy_eV_per_atom": -1.269, "energy_above_hull_meV_per_atom": 116, "cohesive_energy_eV_per_atom": 3.73, "band_gap_eV": 1.88, "gap_is_direct": false, "least_direct_gap_eV": 2.06, "density_g_per_cm3": 6.42, "volume_Å3_per_atom": 23.53, "magnetic_order": "none", "formation_energy_with_spin_orbit_eV_per_atom": -1.23, "band_gap_with_spin_orbit_eV": 1.82, "least_direct_gap_with_spin_orbit_eV": 1.99, "dimensions_of_bonding": 3, "is_polar": true, "nearest_neighbours_Å": {"Sb–O": 1.86, "Tl–O": 2.46, "Cs–O": 2.96}, "neighbours": {"Cs": "5 O at 2.96 to 3.33 Å", "Tl": "3 O (1 at 2.46, 1 at 2.50 and 1 at 2.52 Å) [TlO₃ trigonal pyramid]", "Sb": "4 O (1 at 1.86, 2 at 1.90 and 1 at 1.91 Å) [SbO₄ tetrahedron, angles 105 to 114°]", "O1": "1 Sb at 1.91 Å, 2 Tl at 2.46 Å and 1 Cs at 3.33 Å", "O2": "1 Sb at 1.86 Å and 2 Cs at 2.96 and 3.13 Å", "O3": "1 Sb at 1.90 Å, 2 Tl at 2.50 and 2.52 Å and 1 Cs at 3.30 Å"}, "shortest_distances_of_other_pairs_Å": {"Tl–Tl": 3.56, "Tl–Sb": 3.58, "Cs–Tl": 3.8, "Cs–Sb": 3.91}, "lowest_mixture_of_other_formulas": [{"formula": "Tl5SbO5", "space_group": "Cmc2_1", "share_of_atoms": 0.55, "formation_energy_eV_per_atom": -1.071, "structure_is_from": "the Materials Project"}, {"formula": "CsSbO3", "space_group": "R-3", "share_of_atoms": 0.25, "formation_energy_eV_per_atom": -1.765, "structure_is_by_analogy": true}, {"formula": "Cs3SbO4", "space_group": "Pnma", "share_of_atoms": 0.2, "formation_energy_eV_per_atom": -1.769, "structure_is_from": "the Materials Project"}], "energy_above_that_mixture_meV_per_atom": 116}, "structure": {"cell": {"a": 8.196, "b": 8.063, "c": 5.696}, "sites": [["Cs", "2a", 0, 0.1002, 0], ["Tl", "4b", 0.2173, 0.332, 0.4906], ["Sb", "2a", 0, 0.7395, 0.4599], ["O", "2a", 0, 0.6981, 0.1301], ["O", "2a", 0, 0.9666, 0.5164], ["O", "4b", 0.1942, 0.6386, 0.572]], "relaxed_in": "r²SCAN+rVV10", "before_relaxation": {"source": "a calculated one from the Alexandria database", "space_group": "Pmn2_1", "cell": {"a": 8.269, "b": 8.265, "c": 6.01}, "sites": [["Cs", "2a", 0, 0.1, 0], ["Tl", "4b", 0.2233, 0.3426, 0.4894], ["Sb", "2a", 0, 0.7578, 0.4652], ["O", "2a", 0, 0.7201, 0.1469], ["O", "2a", 0, 0.9834, 0.5201], ["O", "4b", 0.194, 0.6571, 0.5768]]}}, "notes_on_the_results": {"notes": ["DFT reaches this structure both by itself and after a learned potential has taken the relaxation's first steps. No distortion of lower symmetry was looked for, except any that an order of spins or orbitals brings, so the crystal may be unstable against one.", "Through its 3 O, Tl shares corners with 3 Tl (Tl–O–Tl 104 to 141°) and 3 Sb. Through its 4 O, Sb shares corners with 6 Tl. That count leaves out Cs.", "No moments survive from a start with parallel spins.", "The band gap is indirect, from Γ to a point near k = (0, 0.5, 0.28). The least direct gap lies at a point near k = (0, 0.5, 0.2). Here k is in the reciprocal axes of the conventional cell."], "on_the_method": {"known_error": "On compounds with a large volume per atom in our tests, it missed measured formation enthalpies by 0.06 eV per atom and volumes by 1.7% on average. Its competing phases and elements may have used any of our builds. Put on one zero, their energies agreed within 0.13 meV per atom in nine of ten, but about one magnetic run in fifty ended in another state."}}, "run_times": {"relaxation_and_ground_state": ["The learned potential PET-MAD, first guess at the structure, which DFT may not use (16 atoms): 12 s on 4 vCPUs (Intel Xeon).", "Our DFT code, r²SCAN+rVV10 single point, 3 runs (16 atoms): from 20 s (16 k-points) to 26 s (24 k-points, spin-polarised) on 4 vCPUs (Intel Xeon), summing to 72 s.", "Our DFT code, r²SCAN+rVV10 single point (16 atoms, 120 k-points): 18 s on 16 vCPUs (Intel Xeon).", "Our DFT code, r²SCAN+rVV10 relaxation (16 atoms, 24 k-points, 8 steps): 14 s on 16 vCPUs (Intel Xeon).", "Our DFT code, r²SCAN+rVV10 relaxation (16 atoms, 16 k-points, 6 steps): 24 s on 4 vCPUs (Intel Xeon).", "Our DFT code, r²SCAN+rVV10 single point with band energies, 2 runs (16 atoms, 24 k-points): 14 s (bands at 55 k-points) and 16 s (bands at 25 k-points) on 16 vCPUs (Intel Xeon).", "Our DFT code, r²SCAN+rVV10 single point with band energies (16 atoms, 24 k-points, bands at 7 k-points): 18 s on 4 vCPUs (Intel Xeon).", "Our DFT code, r²SCAN+rVV10+SOC single point with band energies (16 atoms, 16 k-points, bands at 13 k-points): 23 s on 16 vCPUs (Intel Xeon).", "Together these used 31 vCPU-minutes."]}}